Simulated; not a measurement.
{"material": "amorphous Sb₂₄In₁₈Se₅₈", "family": "infrared chalcogenide glasses", "design": {"base": "Se", "second": "Sb", "second_percent": 24, "third": "In", "third_percent": 18, "fourth": null, "fourth_percent": 0}, "nominal_atomic_percent": {"In": 18.0, "Sb": 24.0, "Se": 58.0}, "method": "One cell of this glass, which learned potentials quenched from the melt and DFT then relaxed. One cell's values scatter about the glass's. The melts were cooled under a load, which was chosen to bring six trial glasses near their measured densities. So fast a quench leaves more disorder than a real glass has, and the composition may really crystallise or unmix. VASP then calculated the cells in r²SCAN+rVV10 at one k-point, without spin. A cell counts as relaxed if no force is over 0.15 eV/Å. A learned potential proposes how the ions follow a strain or a field, and directions in which it slides are pinned. That can leave one cell's modulus a fifth too high. The moduli are Voigt's averages, an upper bound. Neighbours are counted within 0.4 Å of the sum of their covalent radii but not across four-membered rings, and their means are over the atoms. The mean bond length averages each kind of bond's median. The formation energy is from the elements' crystals and molecules, whose runs had their own cutoff and k-meshes, with no correction. The electrons' responses are plain r²SCAN's. The spectrum is of independent electrons on a finer mesh, with the empty bands raised by HSE06's shift. Tauc's line is fitted where α is 100,000 to 400,000 per cm. The index is at 1550 nm, from that spectrum alone. The index leaves out the defects' absorption, below the Tauc gap or under 0.25 eV in r²SCAN. A nearly gapless cell's index can be a fifth from the others'.", "check_against_measurements": {"summary": "Against measurements on chalcogenide films and glasses, this method's mean error, and its root-mean-square error in a change, were: density 3% low and 4% (32 cases, and 1 with no value); Young's modulus 14% low and 20% (32 cases); index 7% high and 11% (18 cases); dielectric constant κ 4% high and 24% (8 cases, and 2 with no value); Tauc gap 22% low and 29% (27 cases). Over amorphous materials of all sorts, they were 1% high and 2% for 50 bond lengths, and 1% high and 13% for 53 coordination numbers. Between like materials the Tauc gap did no better than predicting no change. There were too few cases to judge dielectric constant κ. No formation energy or thermal conductivity was compared.", "properties": {"density": {"bar": "met", "least_change_taken_as_resolved": "10%"}, "Young's modulus": {"bar": "missed, with an error in a change of 20%, against a bar of 13% and 44% for predicting no change", "least_change_taken_as_resolved": "22%"}, "refractive index": {"bar": "missed, with an error in a change of 11%, against a bar of 3.5% and 22% for predicting no change", "least_change_taken_as_resolved": "13%"}, "mean bond length": {"bar": "missed, with an error in a change of 2.7% among films, against a bar of 2% and 22% for predicting no change", "least_change_taken_as_resolved": "4%"}, "mean coordination number": {"bar": "missed, with an error in a change of 13% (15% among films), against a bar of 10% and 69% for predicting no change", "least_change_taken_as_resolved": "17%"}}, "failed": {"Tauc gap, between like materials": "an error in a change of 29%, against a bar of 9% and 24% for predicting no change"}}, "atoms_in_the_cell": {"In": 18, "Sb": 24, "Se": 58}, "density_g_per_cm3": 5.441, "youngs_modulus_gpa": 27.743, "mean_coordination": 3.16, "mean_bond_length_angstrom": 2.687, "formation_energy_ev_per_atom": -0.355, "static_dielectric_constant": 24.312, "refractive_index": 3.204, "tauc_gap_ev": 1.379, "bulk_modulus_gpa": 21.923, "shear_modulus_gpa": 10.761, "electronic_dielectric_constant": 9.915, "hse06_gap_between_levels_at_gamma_ev": 1.385, "failures": [], "structure_from_the_learned_potential": {"cubic_cell_side_angstrom": 14.249, "positions_angstrom": {"In": [[6.916, 2.605, 5.47], [6.016, 2.537, 1.853], [7.509, 6.019, 3.324], [10.611, 5.175, 10.894], [4.391, 1.518, 8.128], [8.972, 9.144, 5.424], [12.316, 0.686, 11.253], [6.042, 8.937, 7.701], [9.058, 5.844, 7.346], [3.186, 10.933, 0.045], [12.433, 3.035, 0.118], [7.179, 9.5, 0.533], [3.736, 9.365, 3.34], [14.004, 12.955, 6.866], [10.359, 13.078, 4.932], [2.525, 12.842, 3.407], [13.328, 0.047, 3.058], [11.453, 9.335, 11.918]], "Sb": [[13.791, 4.345, 4.597], [10.688, 12.634, 8.928], [1.086, 2.655, 9.249], [7.195, 12.365, 6.938], [3.232, 8.469, 10.597], [6.835, 12.78, 10.374], [4.961, 2.287, 12.347], [13.11, 6.816, 0.405], [7.609, 8.516, 11.137], [2.297, 1.35, 0.618], [1.309, 12.572, 11.464], [13.777, 9.305, 8.169], [6.311, 4.728, 11.338], [11.218, 6.437, 4.243], [2.729, 5.768, 3.013], [10.79, 12.186, 0.207], [0.165, 10.102, 2.458], [2.149, 5.804, 6.934], [8.903, 2.368, 9.251], [1.02, 5.182, 11.744], [3.731, 12.171, 7.36], [10.007, 2.433, 2.705], [6.137, 12.807, 13.32], [6.186, 5.939, 13.938]], "Se": [[11.916, 9.853, 0.163], [12.381, 6.888, 11.958], [4.616, 11.416, 9.694], [0.183, 6.512, 3.273], [0.888, 0.136, 5.047], [4.916, 10.413, 5.885], [3.89, 3.52, 0.379], [8.153, 11.594, 4.545], [8.35, 10.218, 8.031], [6.895, 1.222, 13.794], [7.187, 7.258, 5.973], [3.631, 0.963, 2.775], [9.417, 7.254, 9.688], [9.122, 14.156, 7.194], [8.677, 3.546, 11.717], [5.241, 0.659, 5.889], [9.901, 14.012, 11.129], [2.17, 3.881, 4.88], [0.851, 12.435, 1.404], [3.31, 3.926, 8.64], [11.453, 1.264, 4.635], [11.736, 12.211, 2.718], [7.87, 1.085, 3.416], [12.579, 0.229, 8.591], [8.367, 7.456, 13.455], [9.375, 4.647, 4.872], [12.494, 3.256, 11.754], [0.652, 4.965, 0.034], [5.326, 9.935, 12.952], [9.608, 8.002, 2.987], [6.145, 8.219, 2.541], [10.582, 1.178, 0.52], [4.8, 7.134, 8.931], [9.143, 10.528, 11.621], [7.131, 3.841, 7.833], [12.858, 10.739, 10.165], [13.73, 13.694, 12.986], [7.858, 4.462, 1.081], [1.312, 10.254, 12.545], [13.826, 5.36, 7.013], [1.055, 7.535, 9.317], [10.882, 4.106, 8.458], [1.312, 11.296, 8.269], [11.014, 7.764, 6.488], [1.579, 10.584, 4.618], [2.105, 8.64, 1.325], [3.46, 13.406, 13.018], [4.621, 11.591, 2.264], [6.238, 1.075, 10.0], [8.338, 11.78, 1.081], [1.838, 2.678, 11.732], [3.626, 7.264, 4.896], [11.974, 11.459, 6.273], [5.529, 4.249, 3.974], [2.134, 0.362, 8.769], [3.29, 6.437, 12.227], [14.224, 2.263, 1.95], [11.255, 5.196, 1.086]]}}, "structure_relaxed_by_dft": {"cubic_cell_side_angstrom": 14.293, "positions_angstrom": {"In": [[7.124, 2.31, 5.332], [6.113, 2.489, 1.73], [7.436, 6.008, 3.31], [10.806, 5.161, 10.886], [4.796, 1.24, 8.024], [8.669, 9.144, 5.51], [12.32, 0.669, 11.249], [5.679, 8.789, 7.495], [9.328, 5.89, 7.189], [3.167, 10.982, 0.172], [12.613, 2.921, 0.099], [7.151, 9.381, 0.479], [3.837, 9.298, 3.628], [14.163, 13.101, 7.261], [10.33, 13.071, 5.216], [2.499, 12.818, 3.506], [13.343, 14.201, 3.16], [11.462, 9.258, 12.226]], "Sb": [[13.76, 4.633, 4.815], [10.44, 12.761, 9.091], [1.914, 3.908, 8.238], [6.755, 12.269, 6.874], [3.01, 8.84, 10.865], [6.769, 12.805, 10.685], [5.11, 2.261, 12.147], [13.492, 6.63, 0.504], [7.68, 8.552, 10.907], [2.413, 1.299, 0.472], [0.909, 12.253, 11.27], [13.392, 9.556, 8.524], [6.524, 4.633, 11.149], [11.201, 6.853, 3.954], [2.793, 5.45, 3.225], [10.794, 11.954, 0.453], [0.227, 10.015, 2.537], [1.982, 6.852, 7.557], [9.437, 2.295, 9.094], [1.212, 5.362, 11.784], [3.248, 13.241, 8.106], [10.229, 2.333, 2.643], [6.068, 12.983, 13.567], [6.241, 5.799, 13.802]], "Se": [[11.749, 9.547, 0.467], [12.457, 6.87, 12.026], [4.412, 11.857, 9.964], [0.341, 6.555, 3.212], [0.895, 0.019, 5.104], [4.677, 10.587, 5.971], [4.066, 3.463, 0.156], [8.073, 11.628, 4.666], [7.951, 10.022, 8.127], [7.009, 1.246, 13.734], [7.095, 7.04, 6.0], [3.683, 0.925, 2.64], [9.515, 7.191, 9.627], [8.9, 14.106, 7.304], [8.857, 3.498, 11.596], [5.524, 0.29, 5.603], [9.844, 14.064, 11.322], [1.911, 3.724, 4.972], [0.781, 12.393, 1.482], [4.429, 3.767, 7.783], [11.466, 1.174, 4.721], [11.682, 12.109, 2.959], [8.07, 1.004, 3.206], [12.172, 0.391, 8.623], [8.315, 7.432, 13.304], [9.709, 4.836, 4.696], [12.694, 3.213, 11.768], [0.855, 4.685, 14.293], [5.3, 10.09, 13.002], [9.205, 8.126, 2.931], [5.8, 7.897, 2.194], [10.748, 1.04, 0.49], [4.501, 7.233, 9.128], [9.232, 10.469, 11.642], [7.666, 3.612, 7.581], [12.753, 11.087, 10.606], [13.826, 13.735, 12.934], [7.946, 4.482, 1.017], [1.202, 10.149, 12.816], [13.686, 6.143, 6.879], [0.719, 7.759, 9.844], [11.213, 4.244, 8.389], [1.228, 10.893, 8.1], [10.936, 8.063, 6.289], [1.553, 10.487, 4.695], [2.239, 8.68, 1.461], [3.464, 13.475, 13.173], [4.598, 11.587, 2.406], [6.632, 1.017, 9.984], [8.326, 11.61, 1.209], [2.439, 3.31, 10.876], [3.732, 7.001, 5.022], [12.133, 11.579, 6.48], [5.645, 4.012, 3.95], [1.281, 0.329, 9.015], [3.24, 6.867, 12.549], [14.245, 2.086, 2.002], [11.486, 5.152, 1.09]]}}, "run_times": ["melt and quench on a learned NEP in LAMMPS, and an anneal on PET-MAD-S 1.6, 6 runs (100 atoms): 1,287 to 1,893 s each on 4 vCPUs (AMD EPYC).", "r²SCAN+rVV10 relaxation in VASP, 4 runs (100 atoms): 675 to 1,967 s each on 16 vCPUs (AMD EPYC, Intel Xeon).", "r²SCAN response to a field in VASP, 2 runs (100 atoms): 2,423 to 3,389 s each on 16 vCPUs (AMD EPYC, Intel Xeon).", "r²SCAN+rVV10 force constants in VASP, 2 runs (100 atoms): 573 to 790 s each on 16 vCPUs (AMD EPYC).", "r²SCAN+rVV10 elastic constants in VASP, 4 runs (100 atoms): 448 to 897 s each on 16 vCPUs (AMD EPYC).", "HSE06 levels in VASP, 2 runs (100 atoms): 237 to 289 s each on 16 vCPUs (AMD EPYC).", "r²SCAN optical spectrum in VASP, 2 runs (100 atoms): 481 to 578 s each on 16 vCPUs (AMD EPYC, Intel Xeon)."]}